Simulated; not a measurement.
{"formula": "ScOs3B4", "space_group": "Cmcm", "property": "Bader charges", "method": {"name": "r²SCAN, with Bader's analysis of the density", "program": "our DFT code", "known_error": "In our tests on over 100 crystals, our DFT code's and VASP's mean charges of an element differed by 0.01 e in the median, and by about 0.3 e at most, in perchlorates, where our DFT code's match a calculation with all the electrons."}, "notes": ["Sites are numbered by element in the order of the structure's list, and are given only where an element's atoms differ by 0.05 e or more.", "A Bader charge is not an oxidation state: in a salt it's usually smaller, and in an alloy it also counts how the atoms share the space.", "Our own script averages the atoms' charges, and gives any maximum of the density on a bond between two like atoms of a non-metal or metalloid to those atoms.", "Electrons between the atoms, as in an electride, count as an atom's unless the density has a maximum there.", "The values leave out spin–orbit coupling."], "values": {"mean_charges_e": {"Sc": 1.66, "Os": -0.32, "B": -0.18}, "charges_of_unlike_sites_e": {"Os1": -0.52, "Os2": -0.21, "B1": -0.24, "B2": 0.04, "B3": -0.25}, "mean_basin_volumes_Å3": {"Sc": 9.4, "Os": 15.5, "B": 7.3}}, "structure": {"cell": {"a": 2.947, "b": 11.804, "c": 9.816}, "sites": [["Sc", "4a", 0, 0, 0], ["Os", "4c", 0, 0.4887, 0.25], ["Os", "8f", 0, 0.2986, 0.6083], ["B", "4c", 0, 0.1288, 0.25], ["B", "4c", 0, 0.8503, 0.25], ["B", "8f", 0, 0.3433, 0.1084]], "relaxed_in": "r²SCAN", "starting_structure": "a measured one from the Crystallography Open Database"}, "ground_state": {"method": "r²SCAN", "program": "our DFT code", "energy_above_hull_meV_per_atom": 27, "magnetic_order": "none"}, "run_times": {"this_property": ["Our DFT code, r²SCAN single point with Bader charges (16 atoms, 640 k-points): 19 s on 16 vCPUs (AMD EPYC)."]}}